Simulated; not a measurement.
{"formula": "VO2(IO3)", "space_group": "Cc", "property": "band gap", "method": {"name": "HSE06, without phonons or spin–orbit coupling, but for the values that name the coupling", "program": "dft", "known_error": "In our tests on 25 oxides of early transition metals to which it gave 2 to 4 eV, HSE06 missed the measured gap, mostly an edge of absorption, by 0.4 eV on average, and was usually too wide."}, "notes": ["The change that spin–orbit coupling makes to the gap is from HSE06 made self-consistent with it.", "Coordinates of k are in the reciprocal axes of the conventional cell."], "caution": "The crystal's structure or ground state is in some doubt; see the notes after the results.", "values": {"band_gap_eV": 3.33, "gap_type": "direct", "valence_top_at": "zone-boundary point k = (0.5, 0.5, 0)", "conduction_bottom_at": "zone-boundary point k = (0.5, 0.5, 0)", "least_direct_gap_eV": 3.33, "band_gap_with_spin_orbit_eV": 3.33, "least_direct_gap_with_spin_orbit_eV": 3.33}, "structure": {"cell": {"a": 9.122, "b": 6.376, "c": 7.076, "beta": 112.68}, "sites": [["V", "4a", 0, -0.0047, 0], ["I", "4a", 0.0039, 0.4857, 0.2302], ["O", "4a", 0.0417, 0.0603, 0.7522], ["O", "4a", 0.0402, 0.2934, 0.052], ["O", "4a", 0.0351, 0.2954, 0.4444], ["O", "4a", 0.311, 0.497, 0.3999], ["O", "4a", 0.2944, -0.0066, 0.1232]], "relaxed_in": "r²SCAN+rVV10", "starting_structure": "a calculated one from the Alexandria database"}, "ground_state": {"method": "r²SCAN+rVV10", "program": "dft", "energy_above_hull_meV_per_atom": 33, "band_gap_eV": 2.19, "band_gap_with_spin_orbit_eV": 2.19, "magnetic_order": "none"}, "notes_on_the_results": {"notes": ["The remaining notes are on the crystal's structure and ground state.", "The crystal's relaxation moved far from the starting structure.", "The crystal's strongest bonds, judged by their lengths, formed chains before its relaxation, and now form a three-dimensional network."]}, "run_times": {"this_property": ["HSE06 single point with band energies, 2 runs (14 atoms): 5 s (18 k-points, bands at 1 k-point) and 13 s (48 k-points, bands at 5 k-points) on 16 vCPUs.", "HSE06+SOC single point with band energies (14 atoms, 18 k-points, bands at 1 k-point): 58 s on 16 vCPUs (Intel Xeon 6975P-C).", "Together these used 20 vCPU-minutes."]}}